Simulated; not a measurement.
{"formula": "VMn2Rh", "space_group": "P4/mmm", "property": "Bader charges", "method": {"name": "r²SCAN, with Bader's analysis of the density", "program": "our DFT code", "known_error": "In our tests on over 100 crystals, our DFT code's and VASP's mean charges of an element differed by 0.01 e in the median, and by about 0.3 e at most, in perchlorates, where our DFT code's match a calculation with all the electrons."}, "notes": ["A Bader charge is not an oxidation state: in a salt it's usually smaller, and in an alloy it also counts how the atoms share the space.", "Our own script averages the atoms' charges, and gives any maximum of the density on a bond between two like atoms of a non-metal or metalloid to those atoms.", "Electrons between the atoms, as in an electride, count as an atom's unless the density has a maximum there.", "The remaining notes are on the crystal's structure and ground state.", "r²SCAN can give a metal moments that are too large, or that the real one lacks, and can choose the wrong order.", "r²SCAN's large moments on Mn made several metals' volumes over 5% too large in our tests."], "values": {"mean_charges_e": {"V": 0.65, "Mn": 0.27, "Rh": -1.18}, "mean_basin_volumes_Å3": {"V": 11.8, "Mn": 12.3, "Rh": 18.6}}, "structure": {"cell": {"a": 4.23, "c": 3.071}, "sites": [["V", "1a", 0, 0, 0], ["Mn", "2e", 0, 0.5, 0.5], ["Rh", "1c", 0.5, 0.5, 0]], "relaxed_in": "r²SCAN", "starting_structure": "a calculated one from the Alexandria database"}, "ground_state": {"method": "r²SCAN", "program": "our DFT code", "energy_above_hull_meV_per_atom": 0, "magnetic_order": "ferrimagnetic"}, "run_times": {"this_property": ["Our DFT code, r²SCAN single point with Bader charges (4 atoms, 3,630 k-points, spin-polarised): 44 s on 4 vCPUs (AMD EPYC)."]}}